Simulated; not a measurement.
{"property": "adsorption energy beyond DFT", "adsorbate": "NH3", "adsorbate_name": "ammonia", "adsorbate_formula": "H3N", "surface": "bare Ir(111)", "series": ["Adsorption of the hydrides of C, N, O and F on bare Ir(111), changing the element", "Adsorption of the hydrides of group 15 on bare Ir(111), changing the element", "Adsorption of ammonia and the methylamines on bare Ir(111), changing the number of methyl groups", "Adsorption of ammonia and the primary amines, RNH2, on bare Ir(111), changing the group R", "Adsorption of NHx on bare Ir(111), changing the number of H", "Adsorption of NH3 on the close-packed faces of bare metals, changing the metal"], "definition": "The energy of the slab with one adsorbate, less those of the relaxed clean slab and the free adsorbate, so that a negative one means binding. It has no zero-point, thermal or spin–orbit term.", "slab": "The slab was cut from the bulk crystal, with 4 atomic layers. The lowest 2 are held at the bulk's places. Its cell has 64 Ir, and one adsorbate on one side, which is 0.98 per nm².", "structures": "A value beyond DFT is from single points on r²SCAN+rVV10's lattice and structures, and not at its own minimum. The structure with the adsorbate is the lowest found in which it stays whole, from poses that learned potentials proposed. Its N is bonded to 1 Ir of the surface.", "methods": {"RPA": "Exact exchange and the RPA's correlation on PBEsol's orbitals, with PAW, cutoffs of 570 eV for the orbitals and 200 eV for the response, and the DFT code's own corrections for that cutoff and for the mesh. It takes the whole slab, without spin, in a cell 22 Å high, with a shifted 2×2 mesh, and the free adsorbate in a box. The slab has Fermi–Dirac smearing of 0.1 eV.", "the functionals": "Plane-wave PAW DFT, with a dipole correction and Gaussian smearing of 0.2 eV, extrapolated to none. r²SCAN+rVV10 relaxed the slabs at a cutoff of 570 eV with a shifted 2×2 mesh, and their energies are single points with a shifted 3×3 mesh. rev-vdW-DF2, vdW-DF2 and RPBE each relaxed the lowest structure and its references again, with no search of its own (so a looser form may be lower in it) and with the slab scaled to its own lattice, at 510 eV (570 for vdW-DF2). The free adsorbate is in a box, at Γ with 0.01 eV of smearing. The DFT code's cutoffs are the middle of a smooth edge, and its single points have its search for lower electronic states. The slab's runs have no spin."}, "known_errors": {"beyond DFT": "Against 16 measured energies of NH₃ and small organic molecules on Cu, Ag, Au and Pt, RPA erred by 0.12 eV (18%) on average, and missed our marks for changes between like cases; r²SCAN+rVV10 erred by 0.22 eV (31%) in the same cases. In tests of convergence alone, a finer mesh or a higher response cutoff moved the RPA by 0.01 eV (1%) on average.", "the functionals": "Against 16 measured energies of NH₃ and small organic molecules on Cu, Ag, Au and Pt, r²SCAN+rVV10 failed our check. It missed them by 0.22 eV on average (31% of their mean), always binding too strongly, and changes between like cases by 0.22 eV (42%). The other methods' errors in the energies were 11% in rev-vdW-DF2, 34% in vdW-DF2 and 55% in RPBE (4 cases). Against the RPA on its own structures, on Cu, Ru, Mo and TiN, r²SCAN+rVV10 bound molecules more strongly by 0.42 eV on average (44%, in 38 cases), and atoms and radicals by 0.45 eV (12%, in 17). rev-vdW-DF2 did so by 21% and 13%. In 70 random cases, two searches that were at least as thorough as this one differed by over 0.05 eV in five (by up to 1.2 eV, or about 50%), and in a sixth only one of them found a minimum with the molecule whole. So a lower structure is missed in a few per cent or more. In 25 cases, 1.3 to 2 times the area moved the energy by 0.02 eV on average (1%), and 0.19 at most. On ten metallic faces two more held layers moved CO's and O's energies by 0.06 eV on average (2%), and by 0.13 at most. "}, "adsorption_energy_eV": {"RPA": -1.17, "r²SCAN+rVV10": -1.41, "rev-vdW-DF2": -1.26}, "structure": {"about": "In Å, from the slab's nearest atom, with z along the outward normal.", "cell_ang": [[10.844, 0.0, 0.0], [-5.422, 9.391, 0.0], [0.0, 0.0, 24.0]], "adsorbate": ["N 0.00 0.00 2.14", "H 0.80 0.52 2.48", "H 0.05 -0.95 2.48", "H -0.86 0.44 2.48"], "nearest_atoms_of_the_slab": ["Ir 0.00 0.00 0.00", "Ir -2.74 0.00 -0.08", "Ir 1.36 2.37 -0.09", "Ir 1.37 -2.37 -0.08", "Ir -1.36 2.37 -0.08", "Ir -1.37 -2.36 -0.09", "Ir 2.73 0.00 -0.08", "Ir -4.07 2.35 -0.08", "Ir 0.00 -4.70 -0.08", "Ir 4.06 2.35 -0.08"]}, "run_times": ["the RPA on PBEsol's orbitals, in the DFT code, 2 runs (64 to 68 atoms): 166 to 178 s each on one H200.", "the RPA on PBEsol's orbitals, for the free adsorbate, in the DFT code (4 atoms): 13 s on one H100."]}